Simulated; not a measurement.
{"formula": "KSrFeCl5", "space_group": "C2/c", "property": "magnetic ground state among collinear orders", "method": {"name": "r²SCAN+U+rVV10 (U = 2.5 eV on Fe)", "program": "dft", "known_error": "On oxides and halides with a U in our tests, it told rightly whether a magnet has a net moment or is an antiferromagnet in 158 of 184, missed measured ordered moments by 0.3 μB on average, and gave an order to 10 of 11 that really have none. Its competing phases and elements may have used any of our builds. Put on one zero, their energies agreed within 0.13 meV per atom in nine of ten, but about one magnetic run in fifty ended in another state."}, "notes": ["The moments are spins alone, and a site's is that within a sphere whose radius is about 0.4 of its atom's shortest bond.", "A label such as Cl2 counts that element's sites, in the structure's order.", "In our tests on five chlorides and bromides, the gap in r²SCAN with a U was up to 1.5 eV too narrow."], "caution": "Some of these results are doubtful; see the notes after them.", "structure": {"cell": {"a": 8.831, "b": 12.131, "c": 9.839, "beta": 111.62}, "sites": [["K", "4e", 0, 0.3543, 0.25], ["Sr", "4a", 0, 0, 0], ["Fe", "4e", 0, 0.6808, 0.25], ["Cl", "4e", 0, 0.1058, 0.25], ["Cl", "8f", 0.1312, 0.2095, 0.6345], ["Cl", "8f", 0.1626, 0.4327, 0.9399]], "relaxed_in": "r²SCAN+U+rVV10 (U = 2.5 eV on Fe)", "starting_structure": "a calculated one from the Alexandria database"}, "values": {"magnetic_order": "ferromagnetic", "kind_of_order_is_decided_in_this_method": false, "net_moment_μB_per_formula_unit": 4.0, "magnetisation_T": 0.19, "site_moments_μB": {"Fe": 3.52, "Cl2": 0.04, "Cl3": 0.04}, "list_of_orders": [{"order": "spins opposed in none of the Fe–Fe pairs at 5.52 Å and all at 6.59 Å", "energy_meV_per_magnetic_atom": -0.2}, {"order": "spins opposed in half of the Fe–Fe pairs at 5.52 Å and half at 6.59 Å", "energy_meV_per_magnetic_atom": -0.2}, {"order": "spins opposed in all of the Fe–Fe pairs at 5.52 Å and none at 6.59 Å", "energy_meV_per_magnetic_atom": -0.2}, {"order": "spins opposed in half of the Fe–Fe pairs at 5.52 Å and none at 6.59 Å", "energy_meV_per_magnetic_atom": -0.2}, {"order": "parallel spins", "energy_meV_per_magnetic_atom": 0}]}, "ground_state": {"method": "r²SCAN+U+rVV10", "program": "dft", "energy_above_hull_meV_per_atom": 95}, "notes_on_the_results": {"notes": ["By their coarse meshes of k-points, the list's energies can be several meV off.", "The lowest orders that were compared lie within 1 meV per magnetic atom of each other, so in this method the crystal would order only below about 10 K, if at all, unless other pairs of spins couple more strongly.", "The magnetic order is undecided, since the lowest states are too close to rank with confidence. One of them has opposed spins and no net moment, and the values are for another.", "No state is clearly lower than this one, of those found from ten collinear starts. The list's distances and energies, per Fe, are from rougher runs with fewer k-points, on the structure relaxed from parallel spins. With the full k-points, and relaxed only where that promised a gain, the best other state lies 0.2 meV per Fe lower. That is so slight that parallel spins are shown by convention. The gap depends on the order: in r²SCAN+U+rVV10 and on the same k-points, another state, with opposed spins and no net moment, has a gap that is 0.05 eV wider. The list leaves out further states, from −0.1 up.", "The electrons with a U may settle in several states, and this is the lowest that a search found in this cell."]}}